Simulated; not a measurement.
{"formula": "Mo2P3", "space_group": "C2/m", "property": "optical response and colour of a metal", "method": {"name": "r²SCAN", "program": "dft", "known_error": "In our tests on 21 metals, its reflectance near 633 nm missed the measured one by 4 percentage points in the median, but by 19 to 28 in copper, TiN and AuAl₂, and in an earlier test by 38 in VN."}, "notes": ["The spectrum is that of independent particles, without local fields or spin–orbit coupling. The free electrons' damping isn't calculated, but taken as 0.1 eV. The transitions between bands are smeared by 0.1 eV, and their lifetimes, which would smooth peaks and dips, are left out.", "A reflectance is a flat surface's at normal incidence, and the colour is that of its mirror reflection in daylight. They and ε are means over polarisations. The film is free-standing and has that mean ε, and the sunlight is AM1.5G. The sphere is far smaller than the wavelength, and a value for a range is a mean over photon energy. The dip is the lowest clear local minimum from 390 to 750 nm, and its place is only rough.", "The lowest plasmon is taken as the first energy at which ε₁ rises through zero with an ε₂ under 2, or under 5 if that zero is sharp. The strongest peak of energy loss can lie far higher. Over 8 eV ε₁ often grazes zero, so the plasmon can be many eV wide, and another zero could have counted. Its energy hasn't been tested against measurement."], "caution": "The crystal's structure or ground state is in some doubt; see the notes after the results.", "structure": {"cell": {"a": 12.795, "b": 3.18, "c": 9.301, "beta": 124.77}, "sites": [["Mo", "4i", 0.1439, 0, 0.359], ["Mo", "4i", 0.2492, 0, 0.1319], ["P", "4i", 0.0912, 0, 0.8178], ["P", "4i", 0.3707, 0, 0.4572], ["P", "4i", 0.4022, 0, 0.8785]], "relaxed_in": "r²SCAN", "starting_structure": "a calculated one from the Alexandria database"}, "values": {"unscreened_plasma_energy_of_free_electrons_eV": 2.74, "least_unscreened_plasma_energy_over_polarisations_eV": 1.77, "polarisation_of_plasmon_and_onset": "in the direction in which the crystal conducts best", "lowest_plasmon_eV": 22.08, "interband_onset_eV": null, "reflectance_percent": {"450 nm": 42, "550 nm": 42, "633 nm": 45, "650 nm": 45}, "permittivity_at_633_nm": {"ε1": 9.0, "ε2": 16}, "dip_in_reflectance": {"wavelength_nm": 530, "reflectance_percent": 42}, "interband_ε2": {"0.5 eV": 44, "0.75 eV": 26, "1 eV": 19, "1.25 eV": 20, "1.5 eV": 20, "2 eV": 16, "3 eV": 15, "5 eV": 16}, "colour_CIELAB": {"L*": 72, "a*": 2, "b*": 1, "C*": 3}, "sunlight_absorbed_by_an_opaque_piece_percent": 52, "daylight_through_a_10_nm_film_percent": 29, "width_of_hyperbolic_range_eV": 0.0, "absorption_of_a_small_sphere_in_water_um2_per_um3": {"400 to 700 nm": 9.9, "700 to 1350 nm": 4.9}, "mean_interband_ε2_from_800_to_2500_nm": 24}, "ground_state": {"method": "r²SCAN", "program": "dft", "energy_above_hull_meV_per_atom": 81, "magnetic_order": "none"}, "notes_on_the_results": {"notes": ["The free electrons' plasma energy is 2.74 eV (3.8 nearly perpendicular to the bc plane, 2.1 at 9° from c and 1.8 along b). The plasmon is given for light polarised in the direction in which the crystal conducts best. That polarisation's ε₁ first rises through zero at 1.00 eV, but with an ε₂ of 15 that is too damped to count as a plasmon. The lowest zero that is sharp, or has little loss, is the plasmon at 22.08 eV.", "Up to 8 eV, the mean ε₂ of the transitions between bands has a local peak of 17 at 4.5 eV. For light polarised in the direction in which the crystal conducts best, the ε₂ of the transitions between bands is already over 1 at 0.3 eV, the lowest energy that is looked at, so no onset is given. A clear window, in which it stays under 1 just above the plasmon, is looked for only where the plasmon lies under 5 eV.", "At 633 nm, depending on the polarisation, the reflectance runs from 44 to 47%, a contrast of 3 points.", "The absorption of a small sphere of it in water has no strong, clear peak between 0.5 and 5 eV, but rises to 30 μm² per μm³ by 5 eV. The sphere's plasmon needs ε₁ near −3.5 and a small ε₂.", "From 4.68 eV to 5.80 eV, ε₁ is negative for one polarisation and positive for another, and that is the widest of several such stretches. But to count as hyperbolic it has to be larger in size than ε₂ in both, and no such range is 0.05 eV wide. Within that stretch it comes nearest at 5.48 eV, where ε is −3.6 + 14i at 3° from c and 4.2 + 17i nearly perpendicular to the bc plane.", "The remaining notes are on the crystal's structure and ground state.", "Another structure of this formula, one from OQMD in space group P-6m2, lies 71 meV per atom below the crystal."]}, "run_times": {"this_property": ["r²SCAN single point with independent-particle optics (10 atoms, 400 k-points, 112 bands, k·p interpolation between the k-points): 44 s on 16 vCPUs (Intel Xeon)."]}}